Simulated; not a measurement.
{"formula": "Ba4Rh3NbO12", "space_group": "R-3m", "property": "band gap", "method": {"name": "HSE06, without phonons or spin–orbit coupling, but for the values that name the coupling", "program": "dft", "known_error": "In our tests on 13 compounds of Ru, Rh or Os without moments, to which it gave under 2.3 eV, HSE06's gap was always wider than the measured one, by 0.35 eV on average."}, "notes": ["The change that spin–orbit coupling makes to the gap is from HSE06 made self-consistent with it.", "Coordinates of k are in the reciprocal axes of the conventional cell."], "structure": {"cell": {"a": 5.776, "c": 28.353}, "sites": [["Ba", "6c", 0, 0, 0.2137], ["Ba", "6c", 0, 0, 0.3709], ["Rh", "3a", 0, 0, 0], ["Rh", "6c", 0, 0, 0.087], ["Nb", "3b", 0, 0, 0.5], ["O", "18h", 0.1584, 0.8416, 0.9565], ["O", "18h", 0.1636, 0.8364, 0.5398]], "relaxed_in": "r²SCAN", "starting_structure": "a guess, made by putting other elements into another crystal's structure, and relaxing or resizing it with learned potentials"}, "values": {"band_gap_eV": 1.02, "gap_type": "indirect", "valence_top_at": "zone-boundary point k = (0, 0.5, 1)", "conduction_bottom_at": "Γ", "least_direct_gap_eV": 1.24, "least_direct_gap_at": "zone-boundary point k = (0, 0.5, 1)", "band_gap_with_spin_orbit_eV": 1.04, "least_direct_gap_with_spin_orbit_eV": 1.24}, "ground_state": {"method": "r²SCAN", "program": "dft", "energy_above_hull_meV_per_atom": 0, "band_gap_eV": 0.0, "magnetic_order": "none"}, "notes_on_the_results": {"notes": ["The structure was relaxed as a metal's, since r²SCAN leaves it no gap.", "The remaining notes are on the crystal's structure and ground state.", "The ground state's Fermi level lies about 0.3 eV below a gap of about 1.6 eV, with 2 holes between them for every 20 atoms."]}, "run_times": {"this_property": ["HSE06 single point with band energies (20 atoms, 64 k-points, bands at 2 k-points): 42 s on 16 vCPUs (AMD EPYC).", "r²SCAN+SOC single point with band energies (20 atoms, 108 k-points, with a search for the band edges over many further k-points): 20 s on 16 vCPUs (AMD EPYC).", "HSE06+SOC single point (20 atoms, 64 k-points): 2.9 min on 32 vCPUs (AMD EPYC).", "Together these used 1.8 vCPU-hours."]}}